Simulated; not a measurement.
{"what": "The passage of one Pd atom through monolayer 1H-TaS₂ with one Ta vacancy.", "series": ["Metals through monolayer 1H-TaS₂ with one Ta vacancy (the metal changes)", "Pd through openings in monolayer 1H-TaS₂ (the opening changes)", "Pd through sheets with one metal vacancy (the sheet changes)"], "method": "Plane-wave PAW DFT in our DFT code, with a smooth cutoff about 390 eV, Gaussian smearing of 0.1 eV, a dipole correction and a search for lower electronic states at each minimum and top. Structures, and every value that names no other method, are from rev-vdW-DF2 on a shifted 2×2 k-mesh, at its own lattice constant. The values of r²SCAN+rVV10, RPBE are single points at those structures, and not their own minima or saddles. RPBE has no dispersion. In our tests r²SCAN+rVV10 made cells of this sheet magnetic with no guest, which is probably false and makes that method's values noisy. Each value under energies includes the change that rev-vdW-DF2 gave on a shifted 4×4 k-mesh. The periodic cell is neutral, with one guest, and the sheet free-standing, with no substrate, metal film or field. Energies are static, with no zero-point or thermal terms, and with collinear spin and no spin–orbit coupling.", "search": "The learned potential PET-MAD-S 1.6 proposed the structures: it dropped the atom on up to ten spots of each face (or of one, where they're alike) and put it at 16 random places in the sheet, all within 2.5 Å of the defect's middle, and relaxed 9 ways through, of which 3 had their minima relaxed in DFT. The minima and tops given here were then relaxed in rev-vdW-DF2, with every atom free and the cell fixed, the tops by a climbing elastic band. The atom was also dropped into the widest channel, and straight over the potential's best landing, in rev-vdW-DF2 itself. The path is the lowest over all those hops, which may be joined through copies by symmetry. Hops that looked far lower than the highest weren't climbed. No path was tried on which the atom stays behind in place of one of the sheet's, so a lower route may exist. The landings and the path were chosen on the coarser k-mesh. In choosing the deepest minimum, one more within 0.15 eV of the lowest was also compared on the finer one.", "lab_check": "The barriers are unchecked, as we found no measured one for a metal's passage through a known opening. Against related measurements, mostly on supported sheets or bulk crystals, r²SCAN+rVV10 missed two of our marks. Taking a top under the free atom's energy plus 0.3 eV as passable, it gave 4 of 5 reported outcomes (3 of them inferred with DFT's help), but not the only one that was blocked, Au at bilayer silica. For K on graphene it gave a binding 46% (0.46 eV) stronger, and a height just over 7% lower, than those on graphite, against marks of 25% and 7%. It met our marks on 6 bond lengths in graphene's holes (1.2% off on average; 4 are EXAFS fits of N-doped carbon powders) and on adatoms' sites and magnetism (5 of 6 right, but not Co's site).", "known_errors": "The search can miss a lower path or minimum. A second one, with other random starts and twice the effort, moved 5 of 58 random cases' barriers by over 0.1 eV: one down by 0.4 eV (53%), and four up by 8 to 14%. Another learned potential led DFT to a barrier over 0.1 eV lower in 2 of 27 (by 4 to 5%), and to such a deeper minimum in 1 of 28 (by 7% of its binding). Cells about twice as large moved 10 barriers by 0.05 eV on average (1.5% of their mean, but 45% of the smallest), and their binding energies by up to 7%, though the cases that depend most on the k-mesh weren't among them. In 4 cases VASP, on the same structures, differed by up to 0.02 eV in the barrier (at most 8%) and up to 0.13 eV in the binding energy (29% of that one).", "definitions": "A minimum counts if the guest has pulled none of the sheet's atoms from its place and lies within 3.3 Å of the defect's axis, or else only where no other was found. A landing is the lowest such one that an atom dropped from that side relaxed into, which can lie within the sheet, or at which the proposed paths stopped at over 2.1 Å from the middle on that side, if the way from there has the same top. A barrier is the path's top over that landing, so it leaves out the energy to get away again afterwards. The binding energy is the free atom's and the empty sheet's, less that of the deepest minimum that counts, which needn't lie on the path. A height is over the sheet's middle plane, as that lies about the atom. The solid metal is fcc Pd.", "empty_sheet": {"cell": "S32Ta15", "unstrained_lattice_constant_A": 3.325, "faces_are_alike": true, "widest_straight_channel_radius_to_the_nuclei_A": 1.86, "cell_moment_muB": {"rev-vdW-DF2": 0.0, "r²SCAN+rVV10": 0.96, "RPBE": 0.0}, "work_function_of_the_upper_face_eV": 5.86, "about": "This is the lowest form that was found from starts near the plain cut. One whose atoms have hopped to other sites could be lower.", "largest_move_as_the_opening_relaxed_A": 0.86}, "free_atom_moment_muB": {"rev-vdW-DF2": 0.0, "r²SCAN+rVV10": 0.0, "RPBE": 0.0}, "outcome": "A trap lies on the path, out of which the atom has to climb about 2.4 eV in rev-vdW-DF2, more than the barrier from above. In rev-vdW-DF2 the opening holds the atom 3.5 eV more tightly than the perfect sheet does, so getting away costs more than passing.", "energies": {"barrier_from_above_eV": {"rev-vdW-DF2": 0.14, "r²SCAN+rVV10": 0.18, "RPBE": 0.17}, "binding_energy_eV": {"rev-vdW-DF2": 6.64, "r²SCAN+rVV10": 7.06, "RPBE": 5.59}, "top_over_the_free_atom_eV": {"rev-vdW-DF2": -4.26, "r²SCAN+rVV10": -4.6, "RPBE": -3.33}, "top_over_the_deepest_minimum_eV": {"rev-vdW-DF2": 2.38, "r²SCAN+rVV10": 2.46, "RPBE": 2.26}, "deepest_minimum_over_the_solid_metal_eV": {"rev-vdW-DF2": -2.61}, "top_over_the_solid_metal_eV": {"rev-vdW-DF2": -0.24}, "deepest_minimum_over_an_adatom_on_the_perfect_sheet_eV": {"rev-vdW-DF2": -3.51, "r²SCAN+rVV10": -3.92, "RPBE": -3.29}, "top_over_an_adatom_on_the_perfect_sheet_eV": {"rev-vdW-DF2": -1.13, "r²SCAN+rVV10": -1.45, "RPBE": -1.03}}, "agreement": {"barrier_from_above": "The 3 functionals span 0.04 eV (29% of rev-vdW-DF2's value), and agree on the sign.", "binding_energy": "The 3 functionals span 1.47 eV (22% of rev-vdW-DF2's value), and agree on the sign.", "top_over_the_free_atom": "The 3 functionals span 1.27 eV (30% of rev-vdW-DF2's value), and agree on the sign."}, "landing_from_above": {"height_A": 1.55, "nearest_neighbours_A": {"S": [2.29, 2.29, 2.41, 2.55], "Ta": [3.05, 3.05]}, "guest_hirshfeld_moment_muB": 0.0, "guest_bader_charge_e": 0.26, "sheet_bonds_opened": ["S–S from 2.12 to 3.45 Å"], "largest_move_of_a_sheet_atom_A": 0.86, "cell_moment_muB": {"rev-vdW-DF2": 0.0, "r²SCAN+rVV10": 0.54, "RPBE": 0.0}, "work_function_of_the_upper_face_eV": 5.82}, "deepest_minimum": {"height_A": -0.0, "nearest_neighbours_A": {"S": [2.45, 2.45, 2.46, 2.46, 2.46, 2.46]}, "guest_hirshfeld_moment_muB": 0.0, "guest_bader_charge_e": 0.3, "sheet_bonds_opened": ["S–S from 2.12 to 3.06 Å", "S–S from 2.13 to 3.03 Å"], "largest_move_of_a_sheet_atom_A": 0.83, "cell_moment_muB": {"rev-vdW-DF2": 0.0, "r²SCAN+rVV10": 2.57, "RPBE": 0.47}, "work_function_of_the_upper_face_eV": 5.94}, "top_of_the_path": {"height_A": 1.34, "nearest_neighbours_A": {"S": [2.27, 2.28, 2.32], "Ta": [3.08, 3.14]}, "guest_hirshfeld_moment_muB": 0.0, "guest_bader_charge_e": 0.15, "sheet_bonds_opened": ["S–S from 2.12 to 3.41 Å"], "largest_move_of_a_sheet_atom_A": 0.88, "cell_moment_muB": {"rev-vdW-DF2": 0.0, "r²SCAN+rVV10": 0.56, "RPBE": 0.0}, "work_function_of_the_upper_face_eV": 5.91, "energy_of_bending_the_sheet_alone_eV": 0.46}, "path": {"about": "From above to below, in rev-vdW-DF2, without the finer mesh. Energies count from the landing from above, and the images' include the smearing's entropy.", "steps": [{"minimum_eV": 0.0, "height_A": 1.55, "nearest_neighbours_A": {"S": [2.29, 2.29, 2.41, 2.55], "Ta": [3.05, 3.05]}}, {"hop": "climbed", "top_eV": 0.12, "images_height_A": [1.55, 1.34, 0.68, 0.2, 0.0], "images_eV": [0.0, 0.12, -0.79, -1.72, -1.81], "images_cell_moment_muB": [0, 0, 0, 0, 0]}, {"minimum_eV": -1.79, "height_A": 0.0, "nearest_neighbours_A": {"S": [2.38, 2.38, 2.38, 2.38], "Ta": [2.87, 2.88]}}, {"hop": "climbed", "top_eV": -1.79, "images_height_A": [0.0, -0.0, -0.0, 0.07, 0.22], "images_eV": [-1.81, -1.8, -2.23, -2.14, -2.22], "images_cell_moment_muB": [0, 0, 0, 0, 0], "its_dips_relaxed": [{"minimum_eV": -2.26, "height_A": -0.0, "nearest_neighbours_A": {"S": [2.45, 2.45, 2.46, 2.46, 2.46, 2.46]}}]}, {"minimum_eV": -2.22, "height_A": 0.22, "nearest_neighbours_A": {"S": [2.38, 2.38, 2.42, 2.42, 2.62], "Ta": [2.96, 2.96]}}, {"hop": "climbed", "top_eV": -2.15, "images_height_A": [0.22, 0.05, -0.09, -0.04, 0.22], "images_eV": [-2.22, -2.16, -2.13, -2.14, -2.22], "images_cell_moment_muB": [0, 0, 0, 0, 0]}, {"minimum_eV": -2.21, "height_A": 0.22, "nearest_neighbours_A": {"S": [2.38, 2.38, 2.41, 2.41, 2.62], "Ta": [2.96, 2.96]}}, {"hop": "climbed", "top_eV": -1.78, "images_height_A": [0.22, -0.15, -0.03, 0.0, -0.0], "images_eV": [-2.22, -2.19, -2.22, -1.8, -1.8], "images_cell_moment_muB": [0, 0, 0, 0, 0]}, {"minimum_eV": -1.79, "height_A": -0.0, "nearest_neighbours_A": {"S": [2.38, 2.38, 2.38, 2.38], "Ta": [2.87, 2.88]}}, {"hop": "a copy of another by symmetry", "top_eV": 0.12, "images_height_A": [-0.0, -0.2, -0.68, -1.34, -1.55], "images_eV": [-1.81, -1.72, -0.79, 0.12, 0.0], "images_cell_moment_muB": [0, 0, 0, 0, 0]}, {"minimum_eV": 0.0, "height_A": -1.55, "nearest_neighbours_A": {"S": [2.29, 2.29, 2.41, 2.55], "Ta": [3.05, 3.05]}}], "crosses_this_far_from_the_axis_A": 0.5}, "structures": {"about": "Cartesian positions in Å, from rev-vdW-DF2, of the guest and of 24 of the sheet's atoms about its way.", "cell": [[13.302, 0.0, 0.0], [-6.651, 11.52, 0.0], [0.0, 0.0, 17.0]], "empty": ["S 1.64 -0.95 1.35", "S 1.39 -0.86 -0.76", "Ta -1.85 3.03 -0.14", "S -0.05 1.65 0.78", "S 0.00 1.89 -1.33", "Ta 1.71 -3.12 0.14", "S 3.42 -3.91 1.66", "S 3.33 -3.81 -1.53", "Ta 3.54 0.04 0.10", "S 4.96 -0.98 -1.55", "Ta 1.81 3.04 -0.10", "S 3.31 1.97 1.58", "S 3.36 1.88 -1.58", "S -4.95 -0.94 1.52", "S -3.35 -3.88 1.56", "S -3.30 -3.82 -1.52", "Ta -3.27 -0.07 -0.10", "S -1.78 -1.04 1.64", "S -1.80 -1.02 -1.65", "S -3.28 1.90 1.48", "S -3.36 1.91 -1.67", "Ta -1.69 -2.81 0.10", "S -0.03 -3.86 1.66", "S 0.01 -3.79 -1.48"], "landing_from_above": ["Pd 0.00 -0.88 1.61", "S 2.26 -1.13 1.86", "S 1.74 -0.93 -1.54", "Ta -1.86 2.94 0.00", "S 0.00 1.45 1.00", "S 0.00 1.73 -1.10", "Ta 1.83 -2.72 0.03", "S 3.41 -3.91 1.54", "S 3.32 -3.88 -1.57", "Ta 3.39 -0.09 -0.07", "S 5.05 -0.94 -1.64", "Ta 1.87 2.93 0.00", "S 3.37 1.88 1.57", "S 3.37 1.93 -1.61", "S -5.09 -0.95 1.52", "S -3.42 -3.91 1.54", "S -3.32 -3.88 -1.56", "Ta -3.38 -0.09 -0.07", "S -2.26 -1.12 1.87", "S -1.74 -0.94 -1.54", "S -3.36 1.88 1.56", "S -3.36 1.93 -1.60", "Ta -1.83 -2.74 0.04", "S 0.00 -3.42 1.67", "S 0.00 -3.71 -1.40"], "deepest_minimum": ["Pd 0.00 -0.01 0.00", "S 1.67 -0.96 1.53", "S 1.67 -0.96 -1.53", "Ta -1.70 2.92 0.00", "S 0.00 1.93 1.51", "S 0.00 1.93 -1.51", "Ta 1.69 -2.91 0.00", "S 3.34 -3.84 1.56", "S 3.34 -3.84 -1.56", "Ta 3.36 -0.01 0.00", "S 4.98 -0.96 -1.58", "Ta 1.70 2.92 0.00", "S 3.31 1.91 1.56", "S 3.31 1.91 -1.56", "S -4.98 -0.96 1.58", "S -3.35 -3.83 1.56", "S -3.35 -3.84 -1.56", "Ta -3.37 0.00 0.00", "S -1.67 -0.97 1.52", "S -1.67 -0.97 -1.52", "S -3.31 1.91 1.56", "S -3.31 1.91 -1.56", "Ta -1.67 -2.93 0.00", "S 0.01 -3.82 1.56", "S 0.01 -3.82 -1.56"], "top_of_the_path": ["Pd -0.06 -0.54 1.40", "S 2.10 -1.11 1.84", "S 1.74 -0.97 -1.55", "Ta -1.86 3.00 -0.08", "S 0.00 1.72 0.88", "S 0.01 1.81 -1.25", "Ta 1.73 -2.75 0.07", "S 3.37 -3.90 1.56", "S 3.30 -3.85 -1.53", "Ta 3.34 -0.08 -0.08", "S 5.05 -0.95 -1.61", "Ta 1.87 3.00 -0.09", "S 3.33 1.90 1.50", "S 3.38 1.90 -1.65", "S -5.08 -0.93 1.56", "S -3.39 -3.92 1.60", "S -3.30 -3.84 -1.49", "Ta -3.32 -0.08 0.00", "S -2.19 -1.14 1.93", "S -1.66 -0.97 -1.41", "S -3.34 1.93 1.53", "S -3.36 1.87 -1.61", "Ta -1.73 -2.81 0.14", "S 0.02 -3.83 1.62", "S -0.01 -3.74 -1.44"]}, "run_times": ["relaxation with rev-vdW-DF2 in our DFT code (3 atoms): 9 s on 8 vCPUs (AMD EPYC).", "starting structures, relaxed by the learned potential PET-MAD-S 1.6 (47 atoms): 48 s on 4 vCPUs (AMD EPYC).", "rev-vdW-DF2 relaxations in our DFT code, with searches for lower electronic states, 34 runs (47 to 48 atoms): 83 to 770 s each on 16 vCPUs (AMD EPYC, Intel Xeon).", "a search for resting places and paths, by the learned potential PET-MAD-S 1.6 (48 atoms): 624 s on 8 vCPUs (AMD EPYC).", "rev-vdW-DF2 climbing elastic band in our DFT code, with a search for lower electronic states at its top, 10 runs (48 atoms): 342 to 821 s each on 16 vCPUs (AMD EPYC, Intel Xeon).", "single points in our DFT code, with searches for lower electronic states, by rev-vdW-DF2, r²SCAN+rVV10, RPBE, 6 runs (1 to 48 atoms): 136 to 2,620 s each on 16 vCPUs (AMD EPYC, Intel Xeon).", "single points in our DFT code, with searches for lower electronic states, by rev-vdW-DF2 (47 atoms): 163 s on 16 vCPUs (Intel Xeon).", "rev-vdW-DF2 relaxation of the solid metal in our DFT code (1 atoms): 19 s on 8 vCPUs (AMD EPYC)."]}